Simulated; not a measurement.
{"formula": "Hf3Te4", "space_group": "C2/m", "property": "optical response and colour of a metal", "method": {"name": "r²SCAN+rVV10", "program": "dft", "known_error": "In our tests on 21 metals, its reflectance near 633 nm missed the measured one by 4 percentage points in the median, but by 19 to 28 in copper, TiN and AuAl₂, and in an earlier test by 38 in VN."}, "notes": ["The spectrum is that of independent particles, without local fields or spin–orbit coupling. The free electrons' damping isn't calculated, but taken as 0.1 eV. The transitions between bands are smeared by 0.1 eV, and their lifetimes, which would smooth peaks and dips, are left out.", "A reflectance is a flat surface's at normal incidence, and the colour is that of its mirror reflection in daylight. They and ε are means over polarisations. The film is free-standing and has that mean ε, and the sunlight is AM1.5G. The sphere is far smaller than the wavelength, and a value for a range is a mean over photon energy. The dip is the lowest clear local minimum from 390 to 750 nm, and its place is only rough.", "The lowest plasmon is taken as the first energy at which ε₁ rises through zero with an ε₂ under 2, or under 5 if that zero is sharp. The strongest peak of energy loss can lie far higher. Over 8 eV ε₁ often grazes zero, so the plasmon can be many eV wide, and another zero could have counted. Its energy hasn't been tested against measurement."], "caution": "The crystal's structure or ground state is in some doubt; see the notes after the results.", "values": {"unscreened_plasma_energy_of_free_electrons_eV": 2.31, "least_unscreened_plasma_energy_over_polarisations_eV": 1.59, "polarisation_of_plasmon_and_onset": "in the direction in which the crystal conducts best", "lowest_plasmon_eV": 18.44, "interband_onset_eV": null, "reflectance_percent": {"450 nm": 35, "550 nm": 32, "633 nm": 28, "650 nm": 29}, "permittivity_at_633_nm": {"ε1": 6.5, "ε2": 6.2}, "dip_in_reflectance": {"wavelength_nm": 630, "reflectance_percent": 28}, "interband_ε2": {"0.5 eV": 31, "0.75 eV": 38, "1 eV": 23, "1.25 eV": 13, "1.5 eV": 8.0, "2 eV": 6.2, "3 eV": 9.5, "5 eV": 9.5}, "colour_CIELAB": {"L*": 62, "a*": -1, "b*": -5, "C*": 5}, "sunlight_absorbed_by_an_opaque_piece_percent": 58, "daylight_through_a_10_nm_film_percent": 48, "width_of_hyperbolic_range_eV": 0.0, "absorption_of_a_small_sphere_in_water_um2_per_um3": {"400 to 700 nm": 11, "700 to 1350 nm": 10}, "mean_interband_ε2_from_800_to_2500_nm": 22}, "structure": {"cell": {"a": 14.946, "b": 3.885, "c": 7.227, "beta": 118.86}, "sites": [["Hf", "2a", 0, 0, 0], ["Hf", "4i", 0.2488, 0, 0.3065], ["Te", "4i", 0.1014, 0, 0.4494], ["Te", "4i", 0.3629, 0, 0.0393]], "relaxed_in": "r²SCAN+rVV10", "starting_structure": "a calculated one from the Alexandria database"}, "ground_state": {"method": "r²SCAN+rVV10", "program": "dft", "energy_above_hull_meV_per_atom": 21, "magnetic_order": "none"}, "notes_on_the_results": {"notes": ["The free electrons' plasma energy is 2.31 eV (2.7 along b, 2.5 at 53° from c and 1.6 at 24° from a). The plasmon is given for light polarised in the direction in which the crystal conducts best. That polarisation's ε₁ first rises through zero at 1.60 eV, but with an ε₂ of 6.7 that is too damped to count as a plasmon. The lowest zero that is sharp, or has little loss, is the plasmon at 18.44 eV.", "Up to 8 eV, the mean ε₂ of the transitions between bands has local peaks of 12 at 3.7 eV and 12 at 5.5 eV. For light polarised in the direction in which the crystal conducts best, the ε₂ of the transitions between bands is already over 1 at 0.3 eV, the lowest energy that is looked at, so no onset is given. A clear window, in which it stays under 1 just above the plasmon, is looked for only where the plasmon lies under 5 eV.", "At 633 nm, by axis, ε is 3.2 + 5.0i at 51° from a, 4.3 + 5.5i along b and 12 + 8.0i at 22° from c. Depending on the polarisation, the reflectance runs from 24 to 36%, a contrast of 12 points.", "Between 0.5 and 5 eV, a small sphere of it in water absorbs with its most prominent peak at 1.76 eV, where its cross-section for each volume is 15 μm² per μm³ and ε is −0.88 + 6.9i for the polarisation that absorbs most. By 5 eV that cross-section has risen further, to 32. The sphere's plasmon needs ε₁ near −3.5 and a small ε₂.", "From 0.31 eV to 1.80 eV, ε₁ is negative for one polarisation and positive for another, and that is the widest of several such stretches. But to count as hyperbolic it has to be larger in size than ε₂ in both, and no such range is 0.05 eV wide. Within that stretch it comes nearest at 1.32 eV, where ε is −9.8 + 14i at 59° from c and 7.4 + 9.0i at 30° from a.", "The remaining notes are on the crystal's structure and ground state.", "Another structure of this formula, one from OQMD in space group P6_3/m, lies 6 meV per atom below the crystal."]}, "run_times": {"this_property": ["r²SCAN+rVV10 single point with independent-particle optics (7 atoms, 384 k-points, 66 empty bands): 26 min on 16 vCPUs (AMD EPYC)."]}}